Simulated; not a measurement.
{"material": "Ru(0001) on GeO₂(100) (rutile structure)", "family": "metal films on oxides and halides", "design": {"metal": "Ru(0001)", "substrate": "r-GeO2(100)"}, "interface": "Ru(0001) on GeO₂(100) (rutile structure)", "metal_structure": "hcp", "model": "A clean film on a clean face, at 0 K. It is strained to a common cell with at least six of its atoms to a layer, and never to a smaller one or a multiple of that, even where the two lattices match, so it usually meets the face at many different sites. The work of adhesion is the work to part them, or twice the metal's surface energy if that is less. The contact angle follows from it by the Young–Dupré equation.", "method": "r²SCAN+rVV10 with PAW at 450 eV, in the DFT code. The learned potential PET-MAD searched for the face's reconstruction and the film's placing, and DFT relaxed the lowest that it found, with the ceramic's lower half held and the film's outer layers rigid. There is no dipole correction. Each material's crystal and surface energy, and an insulator's band edges, were calculated once beforehand, and aren't among this design's timed runs.", "check_against_measurements": {"summary": "The work of adhesion was compared with published wetting, mostly read at second hand (Harding 1970, Ogino 1973, Li 1992, Gladkikh 2015, and others). Nearly all is of liquid drops, whose works were divided by 0.78, the median ratio of the liquids' measured tensions to the calculated surface energies. On 46 pairs, changes were 0.73 J/m² off, against 0.84 for predicting none, but changes of substrate alone were no better than predicting none, and Fe, Co and Ni on silica came out about 1 J/m² too low. So the least change is supported only for a change of metal. A single contact angle, fitted to all pairs, does better, at 0.60. Pairs that reacted in the laboratory were left out, though some are allowed here, such as Ti on MgO. The angle was not scored, and the height and the barrier are unchecked. Three pairs that were found later, on Y₂O₃ and BaTiO₃, were missed by 0.4 to 0.6 J/m², and leave those figures nearly as they are. Only 16 of the listed crystals were compared, so the rest are unchecked, as are films of Sb, Bi and compounds.", "properties": {"work of adhesion": {"bar": "missed, with an error in a change of 0.73 J/m² where at most 0.45 was allowed, and 73% of signs right where 80% were needed", "least_change_taken_as_resolved": "0.8 J/m²"}}, "failed": {"a work of adhesion's change between two substrates": "an error in a change of 0.68 J/m², against a bar of 0.45 and 0.60 for predicting no change"}}, "warnings": ["A barrier below about 1 eV may be no barrier at all, since r²SCAN's Fermi level stops near its own conduction edge, which lies up to 0.8 eV below HSE06's."], "caution": "Some of these results are doubtful; see the notes after them.", "work_of_adhesion_J_per_m2": 1.62, "work_to_part_J_per_m2": 1.62, "work_to_part_before_sides_relax_J_per_m2": 3.8, "work_to_part_by_PET_MAD_J_per_m2": 0.8, "given_back_as_sides_relax_J_per_m2": {"film": 0.04, "ceramic": 2.14}, "contact_angle_degrees": 120, "metal_surface_energy_J_per_m2": 3.24, "ceramic_surface_energy_mean_of_both_faces_J_per_m2": 1.46, "first_layer_above_highest_ceramic_atom_angstrom": 1.65, "first_layer_to_nearest_ceramic_atom": {"Ru–O": {"least_angstrom": 2.02, "mean_angstrom": 2.43, "film_atoms": 10, "film_atoms_near_the_least": 6, "near_means_within_angstrom": 0.35}, "Ru–Ge": {"least_angstrom": 2.55, "mean_angstrom": 3.19, "film_atoms": 10, "film_atoms_near_the_least": 2, "near_means_within_angstrom": 0.35}}, "in_the_top_angstrom_of_a_cell_of_the_bare_face": "1 O and 1 Ge", "area_angstrom2": 63.1, "film_principal_strains": [0.0137, -0.0112], "angle_as_laid_between_film_shortest_in_plane_bond_and_face_shortest_repeat_degrees": 18.8, "k_mesh": [4, 3, 1], "electron_barrier_with_HSE06_edges_eV": 0.83, "ceramic_HSE06_gap_on_its_mesh_eV": 3.82, "barrier_range_over_the_middle_atoms_eV": 0.86, "barrier_definition": "The bulk's HSE06 conduction edge, lined up on the electrostatic potential at the slab's middle atoms, less the slab's r²SCAN+rVV10 Fermi level. The range is the span of those atoms' line-ups. That span is between single sites of a thin, relaxed slab, and isn't the mean's error. In 173 test designs the innermost atoms alone moved the mean by at most about 0.25 eV.", "bulk_HSE06_and_r2SCAN_edges_seconds_on_16_CPUs": 10, "structure_relaxed_by_PET_MAD": {"cell_angstrom": [[-4.398, -5.737, 0.0], [8.795, -2.869, 0.0], [0.0, 0.0, 27.918]], "elements": ["O", "O", "O", "O", "O", "Ge", "Ge", "Ge", "Ge", "Ge", "O", "O", "O", "O", "O", "O", "O", "O", "O", "O", "Ge", "Ge", "Ge", "Ge", "Ge", "O", "O", "O", "O", "O", "O", "O", "O", "O", "O", "Ge", "Ge", "Ge", "Ge", "Ge", "O", "O", "O", "O", "O", "O", "O", "O", "O", "O", "Ge", "Ge", "Ge", "Ge", "Ge", "O", "O", "O", "O", "O", "Ru", "Ru", "Ru", "Ru", "Ru", "Ru", "Ru", "Ru", "Ru", "Ru", "Ru", "Ru", "Ru", "Ru", "Ru", "Ru", "Ru", "Ru", "Ru", "Ru", "Ru", "Ru", "Ru", "Ru", "Ru", "Ru", "Ru", "Ru", "Ru", "Ru", "Ru", "Ru", "Ru", "Ru", "Ru", "Ru", "Ru", "Ru", "Ru", "Ru"], "positions_angstrom": [[1.59, -5.747, 5.5], [-2.808, -5.747, 5.5], [1.59, -2.878, 5.5], [5.988, -5.747, 5.5], [5.988, -2.878, 5.5], [2.109, -4.312, 6.474], [-2.289, -4.312, 6.474], [2.109, -1.443, 6.474], [6.506, -4.312, 6.474], [2.109, -7.181, 6.474], [3.184, -5.738, 7.255], [-1.214, -5.738, 7.255], [3.184, -2.869, 7.255], [-1.214, -2.869, 7.255], [7.581, -2.869, 7.255], [0.908, -4.304, 7.864], [5.305, -7.173, 7.864], [0.908, -1.436, 7.864], [5.305, -4.304, 7.864], [0.908, -7.173, 7.864], [4.385, -5.738, 8.679], [-0.013, -5.738, 8.679], [4.385, -2.87, 8.679], [-0.013, -2.87, 8.679], [8.782, -2.87, 8.679], [3.543, -4.303, 9.542], [-0.854, -4.303, 9.542], [3.543, -1.434, 9.542], [-0.854, -1.434, 9.542], [3.543, -7.172, 9.542], [1.294, -5.736, 10.106], [-3.021, -5.747, 10.018], [1.365, -2.882, 10.035], [5.722, -5.707, 10.054], [5.71, -2.883, 10.087], [2.139, -4.287, 10.969], [-2.207, -4.304, 10.819], [2.268, -1.451, 10.872], [6.606, -4.274, 10.901], [2.132, -7.197, 10.97], [3.071, -5.753, 11.695], [-1.321, -5.709, 11.781], [3.128, -2.86, 11.796], [-1.336, -2.855, 11.655], [7.519, -2.889, 11.779], [0.948, -4.218, 12.443], [5.326, -7.141, 12.206], [0.878, -1.472, 12.088], [5.332, -4.375, 12.488], [0.997, -7.231, 12.416], [4.278, -5.814, 13.003], [-0.73, -5.669, 13.604], [4.489, -2.807, 13.219], [-0.062, -2.848, 12.912], [9.063, -2.917, 13.069], [3.376, -4.791, 14.133], [-1.097, -3.88, 14.005], [1.884, -0.329, 14.087], [-0.531, -1.412, 14.008], [3.942, -7.313, 14.112], [-0.516, -8.28, 15.986], [0.323, -5.735, 16.02], [-3.177, -8.875, 16.121], [2.105, -7.7, 16.054], [2.977, -5.089, 16.044], [3.828, -9.783, 16.078], [4.675, -7.143, 16.092], [1.212, -10.264, 16.086], [6.434, -9.136, 16.077], [7.396, -6.56, 16.058], [-0.286, -9.808, 18.104], [0.602, -7.248, 18.082], [1.479, -4.674, 18.135], [2.364, -9.245, 18.13], [3.24, -6.65, 18.125], [4.116, -11.263, 18.139], [4.996, -8.68, 18.128], [5.888, -6.095, 18.123], [-2.016, -7.81, 18.124], [7.644, -8.103, 18.111], [-0.56, -8.289, 20.29], [0.32, -5.707, 20.29], [-3.198, -8.863, 20.29], [2.079, -7.715, 20.29], [2.958, -5.133, 20.29], [3.838, -9.723, 20.29], [4.717, -7.142, 20.29], [1.199, -10.297, 20.29], [6.476, -9.15, 20.29], [7.356, -6.568, 20.29], [-0.267, -9.819, 22.418], [0.613, -7.237, 22.418], [1.492, -4.655, 22.418], [2.372, -9.245, 22.418], [3.251, -6.663, 22.418], [4.131, -11.253, 22.418], [5.01, -8.671, 22.418], [5.89, -6.09, 22.418], [-2.026, -7.811, 22.418], [7.649, -8.098, 22.418]]}, "structure_relaxed_by_DFT": {"cell_angstrom": [[-4.398, -5.737, 0.0], [8.795, -2.869, 0.0], [0.0, 0.0, 27.918]], "elements": ["O", "O", "O", "O", "O", "Ge", "Ge", "Ge", "Ge", "Ge", "O", "O", "O", "O", "O", "O", "O", "O", "O", "O", "Ge", "Ge", "Ge", "Ge", "Ge", "O", "O", "O", "O", "O", "O", "O", "O", "O", "O", "Ge", "Ge", "Ge", "Ge", "Ge", "O", "O", "O", "O", "O", "O", "O", "O", "O", "O", "Ge", "Ge", "Ge", "Ge", "Ge", "O", "O", "O", "O", "O", "Ru", "Ru", "Ru", "Ru", "Ru", "Ru", "Ru", "Ru", "Ru", "Ru", "Ru", "Ru", "Ru", "Ru", "Ru", "Ru", "Ru", "Ru", "Ru", "Ru", "Ru", "Ru", "Ru", "Ru", "Ru", "Ru", "Ru", "Ru", "Ru", "Ru", "Ru", "Ru", "Ru", "Ru", "Ru", "Ru", "Ru", "Ru", "Ru", "Ru"], "positions_angstrom": [[1.59, -5.747, 5.5], [-2.808, -5.747, 5.5], [1.59, -2.878, 5.5], [5.988, -5.747, 5.5], [5.988, -2.878, 5.5], [2.109, -4.312, 6.474], [-2.289, -4.312, 6.474], [2.109, -1.443, 6.474], [6.506, -4.312, 6.474], [2.109, -7.181, 6.474], [3.184, -5.738, 7.255], [-1.214, -5.738, 7.255], [3.184, -2.869, 7.255], [-1.214, -2.869, 7.255], [7.581, -2.869, 7.255], [0.908, -4.304, 7.864], [5.305, -7.173, 7.864], [0.908, -1.436, 7.864], [5.305, -4.304, 7.864], [0.908, -7.173, 7.864], [4.385, -5.738, 8.679], [-0.013, -5.738, 8.679], [4.385, -2.87, 8.679], [-0.013, -2.87, 8.679], [8.782, -2.87, 8.679], [3.543, -4.303, 9.542], [-0.854, -4.303, 9.542], [3.543, -1.434, 9.542], [-0.854, -1.434, 9.542], [3.543, -7.172, 9.542], [1.306, -5.732, 10.101], [-3.022, -5.752, 9.988], [1.362, -2.89, 10.013], [5.719, -5.72, 10.021], [5.717, -2.87, 10.052], [2.129, -4.284, 10.98], [-2.208, -4.313, 10.803], [2.246, -1.454, 10.864], [6.578, -4.276, 10.882], [2.13, -7.191, 10.972], [3.045, -5.736, 11.767], [-1.336, -5.728, 11.765], [3.112, -2.861, 11.77], [-1.353, -2.868, 11.62], [7.507, -2.89, 11.741], [0.955, -4.22, 12.453], [5.324, -7.178, 12.164], [0.835, -1.492, 12.046], [5.324, -4.348, 12.374], [0.992, -7.23, 12.395], [4.373, -5.847, 12.955], [-0.852, -5.682, 13.626], [4.468, -2.787, 13.184], [-0.096, -2.875, 12.892], [8.983, -2.953, 13.027], [3.942, -4.854, 14.352], [-1.193, -3.893, 13.945], [1.764, -0.34, 14.044], [-0.619, -1.454, 13.955], [3.873, -7.349, 14.034], [-0.715, -8.408, 15.895], [0.123, -5.892, 15.972], [-3.382, -9.018, 16.035], [1.899, -7.832, 15.989], [2.769, -5.26, 16.013], [3.632, -9.908, 16.015], [4.472, -7.303, 16.054], [0.941, -10.459, 16.006], [6.261, -9.284, 16.03], [7.207, -6.697, 16.01], [-0.482, -9.96, 18.054], [0.411, -7.401, 18.027], [1.27, -4.816, 18.052], [2.155, -9.398, 18.038], [3.03, -6.808, 18.059], [3.921, -11.406, 18.061], [4.797, -8.836, 18.062], [5.689, -6.239, 18.047], [-2.223, -7.974, 18.041], [7.441, -8.263, 18.048], [-0.762, -8.441, 20.174], [0.117, -5.859, 20.174], [-3.401, -9.014, 20.174], [1.876, -7.867, 20.174], [2.756, -5.285, 20.174], [3.635, -9.875, 20.174], [4.515, -7.293, 20.174], [0.997, -10.449, 20.174], [6.274, -9.301, 20.174], [7.153, -6.72, 20.174], [-0.469, -9.971, 22.302], [0.41, -7.389, 22.302], [1.29, -4.807, 22.302], [2.17, -9.397, 22.302], [3.049, -6.815, 22.302], [3.929, -11.405, 22.302], [4.808, -8.823, 22.302], [5.688, -6.241, 22.302], [-2.228, -7.963, 22.302], [7.447, -8.249, 22.302]]}, "notes_on_the_results": {"warnings": ["The ceramic's top, from which the height is taken, is at its highest O, and 0.29 Å above the bare face's. Of the atoms in its outer 1 Å, 1 of 5 O has risen by 0.29 Å, 1 of 5 Ge has risen by 0.54 Å, 2 of 5 O have sunk by 0.10 to 0.11 Å and 2 of 5 Ge have sunk by 0.13 to 0.20 Å. The rest have kept their heights within 0.1 Å.", "Relaxed from where they part, the two sides would give 1.90 J/m². The work to part is less, since a side lies lower when it's relaxed as it was first made."]}, "run_times": ["search of a film's placings with PET-MAD (100 atoms): 125 s on 16 vCPUs (AMD EPYC).", "r²SCAN+rVV10 relaxation of a slab, 5 runs (40 to 100 atoms): 30 to 881 s each on 16 vCPUs (AMD EPYC).", "r²SCAN+rVV10 levels of a slab (100 atoms): 64 s on 16 vCPUs (AMD EPYC)."]}